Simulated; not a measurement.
{"formula": "NaErO2", "space_group": "C2/c", "property": "infrared spectrum", "method": {"name": "r²SCAN, from the harmonic vibrations at Γ and the Born charges", "program": "our DFT code", "known_error": "In our tests of r²SCAN on 200 measured infrared and Raman lines of 41 crystals, half of the frequencies were within 1.6% and nine in ten within 7%, soft ones worst, but no intensity was compared with a measurement; none of those tests used our PAW files with 4f in the core."}, "notes": ["By symmetry, the optical modes are 10Ag + 14Bg, seen in Raman spectra alone; and 9Au + 12Bu, seen in infrared spectra alone.", "Only a few kinds of bond are examined in naming a mode's motion, so it may also stretch others.", "The lines are at their harmonic, transverse frequencies. Stability away from Γ wasn't calculated. Intensities are areas, averaged over directions and for a mole of the formula as it's written. A relative one has the largest as 100, and is null where symmetry forbids the line. Brackets give the direction of the field that is absorbed. Only the main shares of the kinetic energy are given.", "The remaining notes are on the crystal's structure and ground state.", "Er is calculated as trivalent, with its 4f electrons held in the core, so their moment and levels are left out. Its PAW file is pslibrary's, regenerated with an added f projector that was set by agreement with VASP.", "The gap in r²SCAN is usually too narrow, but the 4f levels that are left out, above all Pr's and Tb's, can really lie inside a wide gap, and make the real one narrower still."], "structure": {"cell": {"a": 6.565, "b": 13.037, "c": 5.847, "beta": 122.92}, "sites": [["Na", "4e", 0, 0.0557, 0.25], ["Na", "4e", 0, 0.8198, 0.25], ["Er", "4e", 0, 0.3067, 0.25], ["Er", "4e", 0, 0.5672, 0.25], ["O", "8f", 0.2056, 0.4365, 0.2082], ["O", "8f", 0.2296, 0.3119, 0.7099]], "relaxed_in": "r²SCAN", "starting_structure": "a measured one from the Crystallography Open Database"}, "values": {"infrared_active_lines": 21, "strongest_line_cm-1": 294, "its_intensity_km_per_mol": 736, "total_intensity_km_per_mol": 2478, "highest_polar_longitudinal_frequency_cm-1": 594, "lines": [{"frequency_cm-1": 87, "symmetry": "Bg", "relative_intensity": null, "raman_active": true, "kinetic_energy": "Er 79%, Na 19%"}, {"frequency_cm-1": 94, "symmetry": "Bu (⊥ b)", "relative_intensity": 0, "raman_active": false, "kinetic_energy": "Er 81%, Na 17%"}, {"frequency_cm-1": 100, "symmetry": "Bg", "relative_intensity": null, "raman_active": true, "kinetic_energy": "Er 77%, Na 21%"}, {"frequency_cm-1": 103, "symmetry": "Bu (⊥ b)", "relative_intensity": 6, "raman_active": false, "kinetic_energy": "Na 90%", "motion": "stretches Na–O"}, {"frequency_cm-1": 122, "symmetry": "Ag", "relative_intensity": null, "raman_active": true, "kinetic_energy": "Er 97%"}, {"frequency_cm-1": 144, "symmetry": "Bg", "relative_intensity": null, "raman_active": true, "kinetic_energy": "Na 77%, Er 22%", "motion": "stretches Na–O"}, {"frequency_cm-1": 152, "symmetry": "Bu (⊥ b)", "relative_intensity": 1, "raman_active": false, "kinetic_energy": "Na 54%, Er 45%"}, {"frequency_cm-1": 162, "symmetry": "Bg", "relative_intensity": null, "raman_active": true, "kinetic_energy": "Er 77%, Na 16%"}, {"frequency_cm-1": 162, "symmetry": "Bu (⊥ b)", "relative_intensity": 7, "raman_active": false, "kinetic_energy": "Er 56%, Na 37%"}, {"frequency_cm-1": 170, "symmetry": "Ag", "relative_intensity": null, "raman_active": true, "kinetic_energy": "Er 90%"}, {"frequency_cm-1": 171, "symmetry": "Au (∥ b)", "relative_intensity": 0, "raman_active": false, "kinetic_energy": "Er 88%"}, {"frequency_cm-1": 172, "symmetry": "Bg", "relative_intensity": null, "raman_active": true, "kinetic_energy": "Na 61%, Er 35%", "motion": "stretches Na–O"}, {"frequency_cm-1": 198, "symmetry": "Au (∥ b)", "relative_intensity": 6, "raman_active": false, "kinetic_energy": "Na 69%, Er 21%"}, {"frequency_cm-1": 201, "symmetry": "Bg", "relative_intensity": null, "raman_active": true, "kinetic_energy": "Er 66%, Na 32%"}, {"frequency_cm-1": 212, "symmetry": "Ag", "relative_intensity": null, "raman_active": true, "kinetic_energy": "Na 91%"}, {"frequency_cm-1": 243, "symmetry": "Bu (⊥ b)", "relative_intensity": 40, "raman_active": false, "kinetic_energy": "Na 54%, O 34%", "motion": "stretches Na–O"}, {"frequency_cm-1": 259, "symmetry": "Au (∥ b)", "relative_intensity": 2, "raman_active": false, "kinetic_energy": "Na 87%", "motion": "stretches Na–O"}, {"frequency_cm-1": 260, "symmetry": "Ag", "relative_intensity": null, "raman_active": true, "kinetic_energy": "Na 89%", "motion": "stretches Na–O"}, {"frequency_cm-1": 261, "symmetry": "Bu (⊥ b)", "relative_intensity": 0, "raman_active": false, "kinetic_energy": "Na 67%, O 18%"}, {"frequency_cm-1": 262, "symmetry": "Bg", "relative_intensity": null, "raman_active": true, "kinetic_energy": "Na 70%, Er 24%"}, {"frequency_cm-1": 263, "symmetry": "Bg", "relative_intensity": null, "raman_active": true, "kinetic_energy": "Na 70%, O 18%"}, {"frequency_cm-1": 285, "symmetry": "Bg", "relative_intensity": null, "raman_active": true, "kinetic_energy": "O 79%, Na 20%", "motion": "stretches Na–O"}, {"frequency_cm-1": 285, "symmetry": "Bu (⊥ b)", "relative_intensity": 7, "raman_active": false, "kinetic_energy": "O 71%, Na 27%", "motion": "stretches Na–O"}, {"frequency_cm-1": 292, "symmetry": "Bu (⊥ b)", "relative_intensity": 68, "raman_active": false, "kinetic_energy": "O 60%, Na 26%", "motion": "stretches Er–O and Na–O"}, {"frequency_cm-1": 294, "symmetry": "Au (∥ b)", "relative_intensity": 100, "raman_active": false, "kinetic_energy": "O 74%, Na 21%", "motion": "stretches Na–O and Er–O"}, {"frequency_cm-1": 315, "symmetry": "Ag", "relative_intensity": null, "raman_active": true, "kinetic_energy": "O 92%", "motion": "stretches Na–O"}, {"frequency_cm-1": 328, "symmetry": "Bu (⊥ b)", "relative_intensity": 66, "raman_active": false, "kinetic_energy": "O 85%", "motion": "stretches Er–O"}, {"frequency_cm-1": 334, "symmetry": "Bg", "relative_intensity": null, "raman_active": true, "kinetic_energy": "O 90%", "motion": "stretches Er–O"}, {"frequency_cm-1": 351, "symmetry": "Bg", "relative_intensity": null, "raman_active": true, "kinetic_energy": "O 94%", "motion": "stretches Er–O and Na–O"}, {"frequency_cm-1": 351, "symmetry": "Au (∥ b)", "relative_intensity": 10, "raman_active": false, "kinetic_energy": "O 99%", "motion": "stretches Er–O and Na–O"}, {"frequency_cm-1": 355, "symmetry": "Bu (⊥ b)", "relative_intensity": 10, "raman_active": false, "kinetic_energy": "O 92%", "motion": "stretches Er–O"}, {"frequency_cm-1": 367, "symmetry": "Au (∥ b)", "relative_intensity": 0, "raman_active": false, "kinetic_energy": "O 100%", "motion": "stretches Er–O and Na–O"}, {"frequency_cm-1": 378, "symmetry": "Ag", "relative_intensity": null, "raman_active": true, "kinetic_energy": "O 99%", "motion": "stretches Er–O"}, {"frequency_cm-1": 386, "symmetry": "Bu (⊥ b)", "relative_intensity": 2, "raman_active": false, "kinetic_energy": "O 100%", "motion": "stretches Er–O"}, {"frequency_cm-1": 389, "symmetry": "Ag", "relative_intensity": null, "raman_active": true, "kinetic_energy": "O 100%", "motion": "stretches Er–O"}, {"frequency_cm-1": 403, "symmetry": "Bg", "relative_intensity": null, "raman_active": true, "kinetic_energy": "O 98%", "motion": "stretches Er–O"}, {"frequency_cm-1": 417, "symmetry": "Au (∥ b)", "relative_intensity": 3, "raman_active": false, "kinetic_energy": "O 97%", "motion": "stretches Na–O and Er–O"}, {"frequency_cm-1": 420, "symmetry": "Ag", "relative_intensity": null, "raman_active": true, "kinetic_energy": "O 97%", "motion": "stretches Er–O and Na–O"}, {"frequency_cm-1": 429, "symmetry": "Bg", "relative_intensity": null, "raman_active": true, "kinetic_energy": "O 97%", "motion": "stretches Er–O"}, {"frequency_cm-1": 432, "symmetry": "Bu (⊥ b)", "relative_intensity": 5, "raman_active": false, "kinetic_energy": "O 100%", "motion": "stretches Er–O"}, {"frequency_cm-1": 437, "symmetry": "Bg", "relative_intensity": null, "raman_active": true, "kinetic_energy": "O 99%", "motion": "stretches Er–O"}, {"frequency_cm-1": 474, "symmetry": "Ag", "relative_intensity": null, "raman_active": true, "kinetic_energy": "O 100%", "motion": "stretches Er–O and Na–O"}, {"frequency_cm-1": 501, "symmetry": "Au (∥ b)", "relative_intensity": 0, "raman_active": false, "kinetic_energy": "O 100%", "motion": "stretches Er–O"}, {"frequency_cm-1": 567, "symmetry": "Ag", "relative_intensity": null, "raman_active": true, "kinetic_energy": "O 99%", "motion": "stretches Er–O"}, {"frequency_cm-1": 567, "symmetry": "Au (∥ b)", "relative_intensity": 1, "raman_active": false, "kinetic_energy": "O 99%", "motion": "stretches Er–O"}]}, "ground_state": {"method": "r²SCAN", "program": "our DFT code", "energy_above_hull_meV_per_atom": 0, "magnetic_order_without_4f_moments": "none"}, "notes_on_the_results": {"notes": ["The Born charges, as means over directions and each element's atoms, are 1.05 for Na, 3.61 for Er and −2.33 for O. A line's dipole needn't follow from the mean Born charges, since their principal values run from 2.61 to 4.38 for Er and from −3.28 to −1.41 for O."]}, "run_times": {"this_property": ["Our DFT code, r²SCAN DFPT Γ-point phonons, permittivity and Born charges with their ground state (16 atoms, 48 k-points, 576-point k-mesh for the field's response in a reduced basis): 6.7 min on 16 vCPUs (AMD EPYC)."]}}